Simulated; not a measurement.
{"formula": "Ca3SbP", "space_group": "C2/m", "property": "electric field gradients and quadrupole couplings", "method": {"name": "r²SCAN+rVV10", "program": "dft", "known_error": "In our tests on 74 crystals, 83 quadrupole couplings of various elements lay typically 10% from the measured ones, and within 25% four times in five, though small ones can be far off."}, "notes": ["The gradients are for atoms at rest. Vzz is the tensor's principal value of largest size. A coupling is the size of eQVzz/h, for the isotope's tabulated quadrupole moment Q (Stone, IAEA, INDC(NDS)-0833, 2021). A site's number counts its element's sites in the structure's order.", "Spin–orbit coupling is left out, which can move the gradients at and beside Sb. In our tests it moved some heavy elements' by next to nothing, and Bi's in Bi₂Se₃ by over half.", "The remaining notes are on the crystal's structure and ground state.", "Without spin–orbit coupling, a narrow gap in r²SCAN+rVV10 of a compound of Sb, Te, Hg or Tl can be too wide as well as too narrow."], "caution": "Some of these results are doubtful; see the notes after them.", "structure": {"cell": {"a": 8.537, "b": 14.49, "c": 5.125, "beta": 106.05}, "sites": [["Ca", "4g", 0, 0.1284, 0], ["Ca", "8j", 0.1695, 0.3708, 0.3559], ["Sb", "4i", 0.3042, 0, 0.1389], ["P", "4h", 0, 0.2153, 0.5]], "relaxed_in": "r²SCAN+rVV10", "starting_structure": "a calculated one from the Alexandria database"}, "values": {"sites": {"Ca1": {"Vzz_1e21_V_per_m2": -2.41, "asymmetry": 0.14, "isotope": "43Ca", "quadrupole_coupling_size_MHz": 2.38, "highest_NQR_line_MHz": 0.508}, "Ca2": {"Vzz_1e21_V_per_m2": 2.35, "asymmetry": 0.82, "isotope": "43Ca", "quadrupole_coupling_size_MHz": 2.31, "highest_NQR_line_MHz": 0.46}, "Sb": {"Vzz_1e21_V_per_m2": 3.13, "asymmetry": 0.54, "Vzz_axis": "along b", "isotope": "121Sb", "quadrupole_coupling_size_MHz": 41.1, "highest_NQR_line_MHz": 11.7}, "P": {"Vzz_1e21_V_per_m2": 1.67, "asymmetry": 0.47}}}, "ground_state": {"method": "r²SCAN+rVV10", "program": "dft", "energy_above_hull_meV_per_atom": 57, "magnetic_order": "none"}, "notes_on_the_results": {"notes": ["By Löwdin's projections, Sb's p orbital along the axis of Vzz holds 1.44 electrons, and the two across it 1.44 each on average. These counts move charge from anions to cations, so they compare only between sites with like neighbours, and to about 0.03 electron. In our tests an imbalance of under 0.2 electron followed the gradient poorly.", "Where the asymmetry is near 1, Vzz's sign and axis say little.", "The remaining notes are on the crystal's structure and ground state.", "The crystal lies 57 meV per atom above another structure of this formula, one from Alexandria in space group Pnma."]}, "run_times": {"this_property": ["r²SCAN+rVV10 single point with electric field gradients (10 atoms, 160 k-points): 4 s on 16 vCPUs (AMD EPYC).", "r²SCAN+rVV10 single point (10 atoms, 160 k-points): 13 s on 16 vCPUs (Intel Xeon).", "Together these used 4.5 vCPU-minutes."]}}